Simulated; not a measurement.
{"series": "Capture at the (+2/+1) level of defects on a site of O in hexagonal La₂O₃", "what_changes": "the atom that is put in", "about": "These values are gathered from the members' own records, and the series may have further members that aren't given here. A pair of members is compared in the methods that have both. The methods disagree on it if two put it in opposite orders, each by more than any stated margin, and it's otherwise too close to tell if one is within that margin. Signs are counted likewise. A percentage is null where the mean size is within the margin. Agreement between methods doesn't show that they're right.", "quantities": [{"quantity": "the level above the valence band, in eV", "methods_and_checks": ["DFT, in supercells of 120 to 224 sites, with the screened hybrid HSE06, r²SCAN with 1/ε∞ of exact exchange (DD-r²SCAN), the middle-range hybrid HISS and plain r²SCAN. Each has its own band edges and its own curves, along the line between the two charges' minima. A small v is a vacancy. HSE06's levels passed their lab check, missing 55 measured ones, mostly in Si, Ge and GaN, by 0.13 eV on average (10% of the gap), while HISS's and r²SCAN's failed it. HSE06's differences within a host missed by 0.14 eV, nearly their own mean size, its only three in oxides were about 0.4 eV too shallow, and no gate oxide or silicon nitride was checked."], "members": [{"member": "C_O", "note": "+1 is never the stable charge.", "HSE06": 3.0, "DD-r²SCAN": 3.51, "HISS": 3.62, "r²SCAN": 2.28}, {"member": "N_O", "note": "+1 is never the stable charge.", "HSE06": 2.06, "DD-r²SCAN": 2.56, "HISS": 2.66, "r²SCAN": 1.31}], "agreement": {"margin": 0.03, "all methods": {"on_each_member's_sign": {"agree": 2, "disagree": 0}, "on_each_pair's_order": {"agree": 1, "disagree": 0}}, "DD-r²SCAN against HSE06": {"on_each_member's_sign": {"agree": 2, "disagree": 0}, "on_each_pair's_order": {"agree": 1, "disagree": 0}, "mean_difference": 0.505, "mean_absolute_difference_as_percent_of_the_mean_size": 20.0, "mean_absolute_difference_in_changes_between_members_as_percent_of_their_mean_size": 1.1}, "HISS against HSE06": {"on_each_member's_sign": {"agree": 2, "disagree": 0}, "on_each_pair's_order": {"agree": 1, "disagree": 0}, "mean_difference": 0.61, "mean_absolute_difference_as_percent_of_the_mean_size": 24.1, "mean_absolute_difference_in_changes_between_members_as_percent_of_their_mean_size": 2.1}, "r²SCAN against HSE06": {"on_each_member's_sign": {"agree": 2, "disagree": 0}, "on_each_pair's_order": {"agree": 1, "disagree": 0}, "mean_difference": -0.735, "mean_absolute_difference_as_percent_of_the_mean_size": 29.1, "mean_absolute_difference_in_changes_between_members_as_percent_of_their_mean_size": 3.2}}}, {"quantity": "the mean of the two charges' relaxation energies, in eV", "methods_and_checks": ["DFT, in supercells of 120 to 224 sites, with the screened hybrid HSE06, r²SCAN with 1/ε∞ of exact exchange (DD-r²SCAN), the middle-range hybrid HISS and plain r²SCAN. Each has its own band edges and its own curves, along the line between the two charges' minima. A small v is a vacancy. These missed their lab check: 20 in HSE06, mostly in GaN, were too large by 0.17 eV on average (53% of their mean), as an offset and not a factor, though changes within a host were good to 28%."], "members": [{"member": "C_O", "note": "+1 is never the stable charge.", "HSE06": 1.04, "DD-r²SCAN": 1.06, "HISS": 1.09}, {"member": "N_O", "note": "+1 is never the stable charge.", "HSE06": 1.27, "DD-r²SCAN": 1.3, "HISS": 1.33, "r²SCAN": 1.17}]}, {"quantity": "the classical barrier to capturing an electron, in eV, where the level is in the gap and the curves give one under 2.5", "methods_and_checks": ["DFT, in supercells of 120 to 224 sites, with the screened hybrid HSE06, r²SCAN with 1/ε∞ of exact exchange (DD-r²SCAN), the middle-range hybrid HISS and plain r²SCAN. Each has its own band edges and its own curves, along the line between the two charges' minima. A small v is a vacancy. These missed their lab check: half of 16 in HSE06 were 0.12 to 2.3 eV where the measured activation energy is under 0.09, so a high one doesn't show that the real capture is slow."], "members": [{"member": "C_O", "note": "+1 is never the stable charge. HSE06's and r²SCAN's rest on an extended curve."}, {"member": "N_O", "note": "+1 is never the stable charge."}]}, {"quantity": "the classical barrier to capturing a hole, in eV, where the level is in the gap and the curves give one under 2.5", "methods_and_checks": ["DFT, in supercells of 120 to 224 sites, with the screened hybrid HSE06, r²SCAN with 1/ε∞ of exact exchange (DD-r²SCAN), the middle-range hybrid HISS and plain r²SCAN. Each has its own band edges and its own curves, along the line between the two charges' minima. A small v is a vacancy. These missed their lab check: half of 16 in HSE06 were 0.12 to 2.3 eV where the measured activation energy is under 0.09, so a high one doesn't show that the real capture is slow."], "members": [{"member": "C_O", "note": "+1 is never the stable charge."}, {"member": "N_O", "note": "+1 is never the stable charge. r²SCAN's rests on an extended curve.", "r²SCAN": 0.0}]}]}